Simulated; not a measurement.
{"formula": "Mn2Sb", "space_group": "P4/nmm", "property": "relaxed structure and ground state", "method": {"name": "vdW-DF2", "program": "VASP 6.6.1", "in_general": "The crystal is relaxed with density functional theory in VASP, a plane-wave PAW code, using vdW-DF2, a nonlocal van der Waals functional, with spin. DFT starts from a learned potential's guess (PET-MAD or PET-OMat) where that lies near the starting structure, and from the starting structure too where the guess goes far. A few collinear magnetic orders are tried wherever a moment survives, and the relaxation keeps the starting symmetry unless such an order lowers it. All this is at 0 K, for perfectly ordered crystals, without zero-point energy, spin–orbit coupling or a Hubbard U. VASP gives the energies, forces and stresses, and our own optimiser moves the atoms and the cell, with the stress corrected for the finite cutoff.", "caveats": ["This functional's exchange is a GGA's, which makes a magnetic insulator's gap far too narrow, or closes it. In our test rev-vdW-DF2 gave NiCl₂ 1.0 eV, where HSE06 gave 4.2."]}, "notes": ["This functional's exchange is a GGA's, which makes a magnetic insulator's gap far too narrow, or closes it. In our test rev-vdW-DF2 gave NiCl₂ 1.0 eV, where HSE06 gave 4.2."], "values": {"volume_Å3_per_atom": 18.47, "density_g_per_cm3": 6.94, "formation_energy_eV_per_atom": 0.159, "band_gap_eV": 0.0, "magnetic_order": "ferrimagnetic", "net_spin_moment_μB_per_formula_unit": 1.25, "largest_atomic_spin_moment_μB": 3.51}, "structure": {"origin_choice": 2, "cell": {"a": 4.059, "c": 6.724}, "sites": [["Mn", "2a", 0.75, 0.25, 0], ["Mn", "2c", 0.25, 0.25, 0.2643], ["Sb", "2c", 0.25, 0.25, 0.7045]], "relaxed_in": "vdW-DF2", "starting_structure": "a measured one from the Crystallography Open Database", "before_relaxation": {"space_group": "P4/nmm", "origin_choice": 2, "cell": {"a": 4.078, "c": 6.557}, "sites": [["Mn", "2a", 0.75, 0.25, 0], ["Mn", "2c", 0.25, 0.25, 0.2897], ["Sb", "2c", 0.25, 0.25, 0.7207]]}}, "measured": ["Measured at an unlisted temperature: a = 4.078 Å and c = 6.557 Å (Zeitschrift für Kristallographie 171, 23, 1985; COD 9008320). The relaxed volume is 1.6% larger. In the measured cell, the relaxed fractional coordinates put every atom within 0.17 Å of its measured place."], "notes_on_the_results": {"notes": ["Relaxed Mn₂Sb: space group P4/nmm, 6 atoms in the primitive cell, 18.47 Å³ per atom, 6.94 g/cm³", "Neighbours: Mn1 has 8 Mn (4 at 2.70 and 4 at 2.87 Å) and 4 Sb at 2.84 Å [cuboctahedron]. Mn2 has 4 Mn at 2.70 Å and 5 Sb (4 at 2.88 and 1 at 2.96 Å). Sb has 9 Mn (4 at 2.84, 4 at 2.88 and 1 at 2.96 Å). The shortest Sb–Sb distance is 3.98 Å.", "Formation energy: 0.159 eV per atom, from antiferromagnetic γ-Mn (space group I4/mmm, not its usual form) and rhombohedral Sb (space group R-3m).", "Magnetism: ferrimagnetic, with a net moment of 1.25 μB per formula unit (μ₀M = 0.263 T). Spins are opposed in all of the Mn1–Mn2 pairs at 2.70 Å and in none of the Mn1–Mn1 pairs at 2.87 Å. The moments within atomic spheres, whose radii are about 0.4 of each atom's shortest bond and so grow with it, are Mn1 −2.39, Mn2 3.51 μB.", "This is the lowest state found from 21 collinear starts. On one structure close to the final one, rougher runs with fewer k-points give the states these energies in meV per Mn, by the share of pairs that are opposed: this order (all of Mn1–Mn2 at 2.69 Å and none of Mn2–Mn2 at 4.36 Å), −137; all of Mn1–Mn2 at 2.69 Å and all of Mn2–Mn2 at 4.36 Å, −126; half of Mn1–Mn2 at 2.69 Å and half of Mn2–Mn2 at 4.36 Å, −41; parallel, 0. With each relaxed and with the full k-points, this state lies 113 meV per Mn below parallel spins. The list leaves out further states, from −25 up.", "Band gap (vdW-DF2): none, so it is a metal. The density of states at the Fermi level, averaged over about 0.1 eV, is 0.75 per eV per atom. Its spin polarisation is 28%, in favour of the majority spin."]}, "run_times": {"this_calculation": ["VASP, vdW-DF2 single point, 27 runs (spin-polarised): from 51 s (6 atoms, 75 k-points, light settings) to 24 min (6 atoms, 192 k-points, light settings) on 16 vCPUs, summing to 1.8 h.", "The learned potential PET-OMat, finite-difference Hessian to precondition DFT's relaxation, 12 runs: from 5 s (12 atoms) to 13 s (6 atoms) on 4 vCPUs (AMD EPYC), summing to 1.7 min.", "VASP, vdW-DF2 relaxation, 12 runs: from 3.8 min (6 atoms, 192 k-points, 4 steps) to 38 min (6 atoms, 150 k-points, spin-polarised, 19 steps) on 16 vCPUs, summing to 2.8 h.", "VASP, vdW-DF2 single point with band energies (6 atoms, 392 k-points, bands at 123 k-points, spin-polarised): 2.9 min on 16 vCPUs (AMD EPYC).", "Together these used 75 vCPU-hours."]}}